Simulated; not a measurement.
{"material": "Re₂P on ZnO(0001)", "family": "contacts to zinc oxide and gallium oxide", "design": {"semiconductor": "ZnO", "face": "(0001)", "contact": "Re2P"}, "name": "Re₂P on ZnO(0001)", "semiconductor": "ZnO", "semiconductor_face": "(0001)", "contact": "Re2P", "contact_structure": "relaxed from COD 9009204", "contact_space_group": "Pnma", "spin": "none, so any magnetic order is left out", "terminating_element": null, "segregated_element": null, "method": "Periodic cells of alternating semiconductor and contact, each with two interfaces and its own orientation of the contact, which takes the strain. The learned potential PET-MAD chose each cell's endings and arrangement. Our DFT code then relaxed all but the semiconductor's middle in r²SCAN (PAW, 480 eV). A barrier joins r²SCAN's Fermi level to the bulk's HSE06 band edges through the electrostatic potential in that middle, with spin–orbit coupling in the valence edge. It is the named face's, and the interface energy is the mean of that face's and the opposite one's. The interface energy is against the bulk semiconductor and the strained contact, whose strain energy is the learned potential's, at the chemical potentials given, which are in the middle of any range that is left free, and against the pure element for any added atoms. That with no reservoir has each cell at the potentials that favour it least, of those that the two crystals allow. A relaxation has settled once its forces are under 0.12 eV/Å and the next step promises under 0.03 eV, or once they are under 0.35 eV/Å and two steps have gained under 0.03 eV.", "check_against_measurements": {"summary": "This method failed its comparison with measurements on such contacts. Against published electron barriers of 28 contacts on ZnO and β-Ga₂O₃, it was 0.57 eV off (root mean square), and 0.28 eV too low on average. The difference between two contacts was 0.75 eV off, which is worse than the 0.25 eV of predicting none, as it makes barriers vary with the metal far more than measured ones do. Compounds and interface energies are unchecked. That comparison came before the search was made to favour stoichiometric faces, and a rerun of most of its cases was still worse than predicting none. The calculated gaps of ZnO and β-Ga₂O₃ are only 2.50 and 4.19 eV, against a measured 3.35 (as quoted in Allen's thesis, University of Canterbury, 2008) and 4.88 (as quoted by Mock et al., Physical Review B 96, 245205, 2017), so hole barriers are probably too low. So these values are this method's, and aren't known to be a real contact's.", "properties": {}}, "notes": ["on this polar face the barrier is rough, as the potential's slope in the semiconductor's middle is followed in a straight line to the face", "every interface is clean and at 0 K; the search lets the outer 3 to 4 Å of each crystal mix, which for a reactive metal can take up most or all of the contact, as that may be only 11 Å thick", "the search is short and can miss the lowest arrangement, and the barriers have no image lowering or band bending", "the k-mesh is shifted to leave out the zone's centre, so states at a band's very edge aren't sampled; a negative barrier means that the Fermi level lies in the band, and its size is rough", "VASP supplied the band edges' small steps from the k-mesh to the true extrema, and the spin–orbit shift", "in choosing the cells, any more or less O than a stoichiometric face has was priced at whichever end of the semiconductor's range of chemical potentials favours it least", "the search could add or remove outer atoms, so the element that meets the contact needn't be the one that usually ends this face"], "caution": "Some of these results are doubtful; see the notes after them.", "electron_barrier_eV": 0.01, "hole_barrier_eV": 2.49, "hse06_band_gap_eV": 2.5, "interface_energy_J_per_m2": 1.83, "interface_energy_with_no_reservoir_J_per_m2": 2.06, "values_are": "means over the cells", "cells_without_a_result": 0, "barrier_standard_error_eV": 0.19, "barrier_standard_error_is": "from the 0.27 eV by which such a contact's cells usually scatter", "chemical_potentials_against_the_elements_eV": {"Zn": -1.64, "O": -1.64, "Re": -0.23, "P": -0.46}, "cells": [{"contact_face": "(001)", "contact_strains_percent": [2.5, -4.8], "area_angstrom2": 63.6, "formula": "O63P29Re52Zn63", "electron_barrier_eV": 0.15, "hole_barrier_eV": 2.35, "interface_energy_J_per_m2": 1.84, "rough_electron_barrier_at_the_opposite_face_eV": 0.12, "k_mesh": [6, 2, 1], "largest_force_eV_per_angstrom": 0.089, "relaxation_settled": true, "thickest_mixed_layer_angstrom": 0.0, "contact_atoms": 81, "contact_atoms_over_3.6_angstrom_from_the_semiconductors": 64, "structure_from_the_learned_potential": {"lattice_angstrom": [[0.0, 5.61, 0.0], [-11.336, -2.805, 0.0], [0.56, -1.099, 41.753]], "species": ["P", "P", "P", "P", "Re", "Re", "Re", "Re", "Re", "Re", "Re", "Re", "P", "P", "P", "P", "Re", "Re", "Re", "Re", "O", "O", "O", "O", "O", "O", "O", "Zn", "Zn", "Zn", "Zn", "Zn", "Zn", "Zn", "O", "O", "O", "O", "O", "O", "O", "Zn", "Zn", "Zn", "Zn", "Zn", "Zn", "Zn", "O", "O", "O", "O", "O", "O", "O", "Zn", "Zn", "Zn", "Zn", "Zn", "Zn", "Zn", "O", "O", "O", "O", "O", "O", "O", "Zn", "Zn", "Zn", "Zn", "Zn", "Zn", "Zn", "O", "O", "O", "O", "O", "O", "O", "Zn", "Zn", "Zn", "Zn", "Zn", "Zn", "Zn", "O", "O", "O", "O", "O", "O", "O", "Zn", "Zn", "Zn", "Zn", "Zn", "Zn", "Zn", "O", "O", "O", "O", "O", "O", "O", "Zn", "Zn", "Zn", "Zn", "Zn", "Zn", "Zn", "O", "O", "O", "O", "O", "O", "O", "Zn", "Zn", "Zn", "Zn", "Zn", "Zn", "Zn", "O", "O", "O", "O", "O", "O", "O", "Zn", "Zn", "Zn", "Zn", "Zn", "Zn", "Zn", "P", "P", "P", "P", "P", "Re", "Re", "Re", "Re", "Re", "Re", "Re", "Re", "P", "P", "P", "P", "Re", "Re", "Re", "Re", "Re", "Re", "Re", "Re", "P", "P", "P", "P", "Re", "Re", "Re", "Re", "Re", "Re", "Re", "Re", "P", "P", "P", "P", "Re", "Re", "Re", "Re", "Re", "Re", "Re", "Re", "P", "P", "P", "P", "Re", "Re", "Re", "Re", "Re", "Re", "Re", "Re"], "cartesian_positions_angstrom": [[-1.32, 2.838, -15.803], [-6.992, 2.838, -15.794], [-6.991, 0.032, -15.785], [-1.314, 0.033, -15.77], [-3.675, 2.838, -15.383], [-9.351, 0.033, -15.372], [-3.689, 0.034, -15.354], [-9.356, 2.838, -15.322], [-5.627, -1.367, -14.12], [0.036, 4.228, -14.115], [-5.626, 1.432, -14.118], [0.034, 1.447, -14.111], [-2.413, 1.473, -13.646], [-2.414, 4.201, -13.644], [-8.09, -1.381, -13.629], [-8.089, 1.444, -13.625], [-3.949, 0.035, -12.644], [-9.683, 0.034, -12.616], [-4.096, 2.838, -12.59], [-9.699, 2.835, -12.551], [-11.104, 2.797, -10.873], [-8.305, 2.804, -10.808], [-3.25, -0.002, -10.735], [-4.825, 2.802, -10.742], [-9.73, 0.007, -10.656], [-1.663, 2.8, -10.697], [-6.483, -0.004, -10.652], [-6.598, 1.865, -10.291], [-1.488, 4.665, -10.298], [-0.096, 1.818, -10.199], [-8.028, -0.986, -10.122], [-4.928, -0.916, -10.054], [-3.17, 1.853, -10.007], [-9.725, 1.829, -9.851], [-1.589, 4.708, -8.272], [-6.5, 1.908, -8.262], [-0.006, 1.856, -8.205], [-8.104, -0.946, -8.149], [-4.845, -0.943, -8.118], [-3.249, 1.861, -8.087], [-9.72, 1.845, -7.967], [-1.603, 2.848, -7.559], [-6.484, 0.044, -7.56], [-4.899, 2.786, -7.506], [-3.201, -0.034, -7.509], [-0.044, 0.022, -7.474], [-9.733, -0.076, -7.467], [-8.057, 2.813, -7.466], [-9.721, -0.013, -5.512], [-6.476, 0.01, -5.578], [-8.087, 2.808, -5.513], [-3.234, -0.004, -5.545], [-4.863, 2.804, -5.542], [-0.014, 0.005, -5.522], [-1.619, 2.815, -5.581], [-0.018, 1.876, -4.892], [-8.082, -0.926, -4.896], [-9.719, 1.869, -4.906], [-4.865, -0.931, -4.911], [-6.471, 1.861, -4.891], [-1.627, 4.665, -4.891], [-3.233, 1.872, -4.914], [0.0, 1.87, -2.929], [-8.097, -0.935, -2.929], [-9.716, 1.87, -2.929], [-4.858, -0.935, -2.929], [-6.478, 1.87, -2.929], [-1.619, 4.675, -2.929], [-3.239, 1.87, -2.929], [-9.716, 0.0, -2.296], [-6.478, 0.0, -2.296], [-8.097, 2.805, -2.296], [-3.239, 0.0, -2.296], [-4.858, 2.805, -2.296], [0.0, 0.0, -2.296], [-1.619, 2.805, -2.296], [-9.716, 0.0, -0.316], [-6.478, 0.0, -0.316], [-8.097, 2.805, -0.316], [-3.239, 0.0, -0.316], [-4.858, 2.805, -0.316], [0.0, 0.0, -0.316], [-1.619, 2.805, -0.316], [0.0, 1.87, 0.316], [-8.097, -0.935, 0.316], [-9.716, 1.87, 0.316], [-4.858, -0.935, 0.316], [-6.478, 1.87, 0.316], [-1.619, 4.675, 0.316], [-3.239, 1.87, 0.316], [0.0, 1.87, 2.296], [-8.097, -0.935, 2.296], [-9.716, 1.87, 2.296], [-4.858, -0.935, 2.296], [-6.478, 1.87, 2.296], [-1.619, 4.675, 2.296], [-3.239, 1.87, 2.296], [-9.716, 0.0, 2.929], [-6.478, 0.0, 2.929], [-8.097, 2.805, 2.929], [-3.239, 0.0, 2.929], [-4.858, 2.805, 2.929], [0.0, 0.0, 2.929], [-1.619, 2.805, 2.929], [-9.714, -0.004, 4.922], [-6.473, 0.0, 4.921], [-8.087, 2.8, 4.918], [-3.245, -0.001, 4.915], [-4.864, 2.81, 4.917], [-0.004, -0.002, 4.914], [-1.622, 2.812, 4.91], [-0.01, 1.869, 5.511], [-8.089, -0.94, 5.52], [-9.715, 1.874, 5.507], [-4.858, -0.937, 5.542], [-6.47, 1.864, 5.539], [-1.627, 4.678, 5.524], [-3.242, 1.872, 5.507], [-11.363, -0.936, 7.505], [-4.852, -0.938, 7.544], [-9.713, 1.886, 7.502], [-6.459, 1.851, 7.541], [-3.234, 1.877, 7.49], [-8.092, -0.948, 7.52], [-1.631, 4.687, 7.518], [-1.64, 2.817, 8.115], [-3.24, 0.03, 8.124], [-11.341, -2.805, 8.101], [-9.732, 0.0, 8.039], [-4.834, 2.795, 8.138], [-8.082, 2.787, 8.115], [-6.478, -0.02, 8.142], [-1.65, 2.871, 10.109], [-3.236, 0.094, 10.119], [-9.763, -0.003, 10.019], [-4.796, 2.782, 10.123], [-11.343, -2.819, 10.107], [-8.062, 2.756, 10.122], [-6.509, -0.074, 10.163], [-1.657, 4.724, 10.708], [-3.189, 1.91, 10.932], [-8.183, -0.973, 10.666], [-9.728, 1.84, 10.721], [-0.018, 1.876, 10.713], [-6.415, 1.834, 10.752], [-4.842, -0.952, 10.749], [-0.692, 1.74, 12.973], [-9.21, -1.082, 13.03], [-4.063, 4.545, 12.979], [-9.547, 1.744, 13.074], [-6.146, 1.744, 13.078], [-2.416, 0.366, 13.912], [-2.422, 3.117, 13.913], [-7.852, 0.391, 14.184], [-7.85, 3.087, 14.204], [-10.592, -2.422, 14.729], [-10.594, 0.303, 14.733], [-4.987, 0.373, 14.777], [-4.99, 3.117, 14.777], [-1.085, 4.548, 15.152], [-6.527, -1.057, 15.727], [-0.694, 1.746, 16.068], [-6.416, 1.744, 16.092], [-8.824, -1.061, 16.332], [-3.142, 1.744, 16.17], [-8.831, 1.74, 16.298], [-3.149, 4.549, 16.258], [-10.773, 0.35, 17.606], [-5.095, 3.157, 17.565], [-10.771, -2.471, 17.602], [-5.094, 0.332, 17.564], [-7.462, 0.321, 17.996], [-1.805, 3.192, 17.898], [-7.463, 3.161, 17.996], [-1.804, 0.29, 17.896], [-8.988, -1.064, 19.092], [-3.257, 1.741, 19.026], [-8.922, 1.741, 19.113], [-3.275, 4.548, 19.096], [-0.458, 1.741, 19.83], [-6.112, 1.741, 19.827], [-0.447, 4.546, 19.822], [-6.127, -1.064, 19.815], [-10.3, 0.337, 20.931], [-4.622, 3.147, 20.913], [-10.3, -2.466, 20.932], [-4.623, 0.334, 20.913], [-7.932, 0.341, 21.347], [-2.267, 3.145, 21.329], [-7.931, 3.148, 21.347], [-2.268, 0.343, 21.328], [-0.28, 1.74, 22.612], [-5.951, 1.74, 22.612], [-0.283, 4.545, 22.613], [-5.943, -1.065, 22.607], [-9.254, -1.063, 23.029], [-3.586, 1.742, 23.016], [-9.258, 1.742, 23.027], [-3.59, 4.547, 23.029], [-7.763, 0.343, 24.126], [-2.098, 3.144, 24.118], [-7.763, 3.14, 24.126], [-2.099, 0.339, 24.118], [-10.6, 0.342, 24.854], [-4.936, 3.145, 24.848], [-10.6, -2.472, 24.856], [-4.936, 0.336, 24.85]]}, "structure_relaxed_in_r2scan": {"lattice_angstrom": [[0.0, 5.61, 0.0], [-11.336, -2.805, 0.0], [0.606, -1.105, 41.745]], "species": ["P", "P", "P", "P", "Re", "Re", "Re", "Re", "Re", "Re", "Re", "Re", "P", "P", "P", "P", "Re", "Re", "Re", "Re", "O", "O", "O", "O", "O", "O", "O", "Zn", "Zn", "Zn", "Zn", "Zn", "Zn", "Zn", "O", "O", "O", "O", "O", "O", "O", "Zn", "Zn", "Zn", "Zn", "Zn", "Zn", "Zn", "O", "O", "O", "O", "O", "O", "O", "Zn", "Zn", "Zn", "Zn", "Zn", "Zn", "Zn", "O", "O", "O", "O", "O", "O", "O", "Zn", "Zn", "Zn", "Zn", "Zn", "Zn", "Zn", "O", "O", "O", "O", "O", "O", "O", "Zn", "Zn", "Zn", "Zn", "Zn", "Zn", "Zn", "O", "O", "O", "O", "O", "O", "O", "Zn", "Zn", "Zn", "Zn", "Zn", "Zn", "Zn", "O", "O", "O", "O", "O", "O", "O", "Zn", "Zn", "Zn", "Zn", "Zn", "Zn", "Zn", "O", "O", "O", "O", "O", "O", "O", "Zn", "Zn", "Zn", "Zn", "Zn", "Zn", "Zn", "O", "O", "O", "O", "O", "O", "O", "Zn", "Zn", "Zn", "Zn", "Zn", "Zn", "Zn", "P", "P", "P", "P", "P", "Re", "Re", "Re", "Re", "Re", "Re", "Re", "Re", "P", "P", "P", "P", "Re", "Re", "Re", "Re", "Re", "Re", "Re", "Re", "P", "P", "P", "P", "Re", "Re", "Re", "Re", "Re", "Re", "Re", "Re", "P", "P", "P", "P", "Re", "Re", "Re", "Re", "Re", "Re", "Re", "Re", "P", "P", "P", "P", "Re", "Re", "Re", "Re", "Re", "Re", "Re", "Re"], "cartesian_positions_angstrom": [[-1.346, 2.843, -15.727], [-7.006, 2.844, -15.696], [-7.011, 0.043, -15.712], [-1.341, 0.042, -15.694], [-3.701, 2.84, -15.391], [-9.371, 0.037, -15.383], [-3.708, 0.04, -15.377], [-9.37, 2.844, -15.354], [-5.616, -1.357, -14.12], [0.044, 4.234, -14.126], [-5.624, 1.427, -14.131], [0.039, 1.449, -14.128], [-2.416, 1.487, -13.668], [-2.419, 4.212, -13.673], [-8.1, -1.366, -13.642], [-8.101, 1.45, -13.647], [-3.907, 0.046, -12.656], [-9.636, 0.043, -12.62], [-4.021, 2.849, -12.611], [-9.664, 2.843, -12.596], [-11.119, 2.791, -10.864], [-8.278, 2.793, -10.788], [-3.267, -0.013, -10.71], [-4.808, 2.791, -10.749], [-9.734, -0.004, -10.645], [-1.682, 2.796, -10.658], [-6.462, -0.014, -10.606], [-6.572, 1.862, -10.31], [-1.491, 4.663, -10.304], [-0.108, 1.805, -10.206], [-8.02, -0.996, -10.123], [-4.92, -0.96, -10.03], [-3.19, 1.838, -9.982], [-9.723, 1.831, -9.87], [-1.588, 4.708, -8.254], [-6.493, 1.907, -8.243], [-0.005, 1.854, -8.191], [-8.106, -0.948, -8.134], [-4.84, -0.951, -8.082], [-3.252, 1.856, -8.052], [-9.719, 1.844, -7.971], [-1.6, 2.847, -7.569], [-6.485, 0.043, -7.574], [-4.9, 2.781, -7.489], [-3.197, -0.039, -7.501], [-0.035, 0.02, -7.481], [-9.733, -0.071, -7.476], [-8.058, 2.808, -7.476], [-9.72, -0.015, -5.507], [-6.478, 0.008, -5.574], [-8.088, 2.805, -5.509], [-3.231, -0.007, -5.526], [-4.863, 2.801, -5.517], [-0.01, 0.004, -5.516], [-1.615, 2.814, -5.574], [-0.016, 1.875, -4.899], [-8.081, -0.929, -4.905], [-9.717, 1.868, -4.913], [-4.867, -0.929, -4.917], [-6.474, 1.857, -4.895], [-1.621, 4.663, -4.896], [-3.228, 1.872, -4.92], [0.0, 1.87, -2.929], [-8.097, -0.935, -2.929], [-9.716, 1.87, -2.929], [-4.858, -0.935, -2.929], [-6.478, 1.87, -2.929], [-1.619, 4.675, -2.929], [-3.239, 1.87, -2.929], [-9.716, 0.0, -2.296], [-6.478, 0.0, -2.296], [-8.097, 2.805, -2.296], [-3.239, 0.0, -2.296], [-4.858, 2.805, -2.296], [0.0, 0.0, -2.296], [-1.619, 2.805, -2.296], [-9.716, 0.0, -0.316], [-6.478, 0.0, -0.316], [-8.097, 2.805, -0.316], [-3.239, 0.0, -0.316], [-4.858, 2.805, -0.316], [0.0, 0.0, -0.316], [-1.619, 2.805, -0.316], [0.0, 1.87, 0.316], [-8.097, -0.935, 0.316], [-9.716, 1.87, 0.316], [-4.858, -0.935, 0.316], [-6.478, 1.87, 0.316], [-1.619, 4.675, 0.316], [-3.239, 1.87, 0.316], [0.0, 1.87, 2.296], [-8.097, -0.935, 2.296], [-9.716, 1.87, 2.296], [-4.858, -0.935, 2.296], [-6.478, 1.87, 2.296], [-1.619, 4.675, 2.296], [-3.239, 1.87, 2.296], [-9.716, 0.0, 2.929], [-6.478, 0.0, 2.929], [-8.097, 2.805, 2.929], [-3.239, 0.0, 2.929], [-4.858, 2.805, 2.929], [0.0, 0.0, 2.929], [-1.619, 2.805, 2.929], [-9.725, -0.0, 4.915], [-6.474, -0.0, 4.909], [-8.094, 2.8, 4.908], [-3.246, 0.006, 4.903], [-4.86, 2.813, 4.912], [-0.008, 0.007, 4.9], [-1.622, 2.813, 4.899], [-0.02, 1.87, 5.544], [-8.096, -0.936, 5.521], [-9.727, 1.881, 5.523], [-4.853, -0.929, 5.553], [-6.472, 1.868, 5.54], [-1.627, 4.68, 5.531], [-3.234, 1.875, 5.534], [-11.381, -0.937, 7.523], [-4.847, -0.92, 7.538], [-9.738, 1.899, 7.502], [-6.47, 1.859, 7.527], [-3.222, 1.882, 7.504], [-8.1, -0.939, 7.504], [-1.634, 4.689, 7.497], [-1.641, 2.85, 8.185], [-3.217, 0.028, 8.177], [-11.372, -2.809, 8.177], [-9.743, 0.009, 8.052], [-4.835, 2.804, 8.128], [-8.1, 2.795, 8.122], [-6.485, -0.014, 8.148], [-1.642, 2.928, 10.159], [-3.221, 0.087, 10.144], [-9.766, 0.011, 10.016], [-4.807, 2.796, 10.1], [-11.389, -2.823, 10.155], [-8.073, 2.766, 10.108], [-6.528, -0.069, 10.153], [-1.674, 4.743, 11.064], [-3.184, 1.922, 10.853], [-8.204, -0.97, 10.68], [-9.753, 1.856, 10.746], [-0.021, 1.89, 10.704], [-6.426, 1.848, 10.729], [-4.849, -0.93, 10.729], [-0.647, 1.72, 12.958], [-9.17, -1.085, 13.031], [-4.051, 4.524, 12.925], [-9.475, 1.74, 13.064], [-6.112, 1.741, 13.057], [-2.395, 0.329, 13.845], [-2.389, 3.124, 13.863], [-7.789, 0.374, 14.205], [-7.781, 3.101, 14.215], [-10.548, -2.416, 14.721], [-10.548, 0.295, 14.731], [-4.966, 0.345, 14.775], [-4.969, 3.126, 14.779], [-1.055, 4.545, 15.097], [-6.482, -1.066, 15.804], [-0.697, 1.741, 15.987], [-6.418, 1.735, 16.026], [-8.81, -1.065, 16.323], [-3.122, 1.738, 16.148], [-8.801, 1.74, 16.295], [-3.101, 4.546, 16.22], [-10.766, 0.336, 17.581], [-5.081, 3.14, 17.534], [-10.766, -2.467, 17.579], [-5.089, 0.336, 17.536], [-7.467, 0.322, 18.0], [-1.802, 3.181, 17.873], [-7.462, 3.158, 18.002], [-1.804, 0.295, 17.874], [-9.012, -1.065, 19.073], [-3.25, 1.739, 19.022], [-8.947, 1.741, 19.104], [-3.279, 4.543, 19.063], [-0.464, 1.741, 19.807], [-6.132, 1.74, 19.815], [-0.462, 4.545, 19.789], [-6.143, -1.064, 19.805], [-10.317, 0.34, 20.918], [-4.635, 3.142, 20.891], [-10.319, -2.47, 20.919], [-4.637, 0.337, 20.896], [-7.952, 0.336, 21.332], [-2.29, 3.144, 21.305], [-7.954, 3.145, 21.333], [-2.29, 0.335, 21.308], [-0.293, 1.736, 22.607], [-5.952, 1.737, 22.614], [-0.291, 4.541, 22.608], [-5.948, -1.068, 22.609], [-9.278, -1.067, 23.024], [-3.6, 1.737, 22.998], [-9.277, 1.738, 23.02], [-3.606, 4.543, 23.017], [-7.762, 0.338, 24.102], [-2.099, 3.138, 24.094], [-7.764, 3.136, 24.101], [-2.098, 0.336, 24.094], [-10.634, 0.342, 24.852], [-4.972, 3.141, 24.846], [-10.632, -2.474, 24.848], [-4.969, 0.339, 24.842]]}}, {"contact_face": "(101)", "contact_strains_percent": [-1.2, -4.8], "area_angstrom2": 63.6, "formula": "O63P29Re48Zn63", "electron_barrier_eV": -0.13, "hole_barrier_eV": 2.62, "interface_energy_J_per_m2": 1.83, "rough_electron_barrier_at_the_opposite_face_eV": 0.89, "k_mesh": [6, 2, 1], "largest_force_eV_per_angstrom": 0.337, "relaxation_settled": true, "thickest_mixed_layer_angstrom": 0.0, "contact_atoms": 77, "contact_atoms_over_3.6_angstrom_from_the_semiconductors": 56, "structure_from_the_learned_potential": {"lattice_angstrom": [[0.0, 5.61, 0.0], [-11.336, -2.805, 0.0], [0.218, 1.742, 40.488]], "species": ["Re", "Re", "Re", "Re", "Re", "Re", "Re", "Re", "Re", "Re", "P", "P", "Re", "Re", "P", "P", "P", "P", "P", "O", "Zn", "O", "O", "O", "O", "Zn", "Zn", "O", "Zn", "Zn", "O", "Zn", "Zn", "O", "O", "O", "O", "O", "O", "O", "Zn", "Zn", "Zn", "Zn", "Zn", "Zn", "Zn", "O", "O", "O", "O", "O", "O", "O", "Zn", "Zn", "Zn", "Zn", "Zn", "Zn", "Zn", "O", "O", "O", "O", "O", "O", "O", "Zn", "Zn", "Zn", "Zn", "Zn", "Zn", "Zn", "O", "O", "O", "O", "O", "O", "O", "Zn", "Zn", "Zn", "Zn", "Zn", "Zn", "Zn", "O", "O", "O", "O", "O", "O", "O", "Zn", "Zn", "Zn", "Zn", "Zn", "Zn", "Zn", "O", "O", "O", "O", "O", "O", "O", "Zn", "Zn", "Zn", "Zn", "Zn", "Zn", "Zn", "O", "O", "O", "O", "O", "O", "O", "Zn", "Zn", "Zn", "Zn", "Zn", "Zn", "Zn", "O", "O", "O", "O", "O", "O", "O", "Zn", "Zn", "Zn", "Zn", "Zn", "Zn", "Zn", "P", "P", "P", "P", "Re", "Re", "P", "P", "Re", "Re", "Re", "Re", "Re", "Re", "Re", "Re", "Re", "Re", "Re", "Re", "P", "P", "Re", "Re", "P", "P", "P", "P", "Re", "Re", "P", "P", "Re", "Re", "Re", "Re", "Re", "Re", "Re", "Re", "Re", "Re", "Re", "Re", "P", "P", "Re", "Re", "P", "P", "P", "P", "Re", "Re", "P", "P", "Re", "Re"], "cartesian_positions_angstrom": [[-3.945, 0.548, -15.808], [-3.938, 3.392, -15.814], [-1.489, 1.974, -15.664], [-1.51, 4.786, -15.637], [-8.286, 0.551, -15.1], [-8.308, 3.373, -15.079], [-6.005, 1.978, -14.587], [-5.979, -0.834, -14.575], [-10.385, -0.843, -14.253], [-10.386, 1.966, -14.233], [-1.115, 0.592, -13.761], [-1.531, 3.377, -13.732], [-3.372, 1.91, -13.649], [-3.365, -0.762, -13.497], [-8.127, 1.951, -13.142], [-8.105, -0.837, -13.12], [-5.031, 3.336, -12.818], [-5.241, 0.615, -12.799], [-11.095, 0.533, -12.457], [-3.029, -0.516, -11.326], [-2.431, 1.319, -11.269], [-5.434, 3.367, -11.286], [-5.704, 0.568, -11.278], [-0.128, 0.054, -10.57], [-9.858, 0.122, -10.591], [-1.513, 4.471, -10.077], [-8.439, -0.991, -10.12], [-8.207, 2.83, -10.52], [-4.561, -0.809, -10.157], [-6.533, 2.056, -10.189], [-1.699, 2.614, -10.255], [-9.846, 1.97, -10.018], [-11.314, -0.983, -9.867], [-4.86, -0.938, -8.305], [-6.45, 1.892, -8.263], [-1.651, 4.64, -8.098], [-8.06, -0.871, -8.188], [-9.721, 1.895, -8.027], [-11.29, -0.945, -7.916], [-3.311, 1.802, -8.033], [-1.706, 2.728, -7.564], [-8.075, 2.841, -7.561], [-9.679, 0.034, -7.432], [-4.832, 2.8, -7.55], [-3.234, -0.006, -7.486], [-0.051, 5.567, -7.433], [-6.438, 0.039, -7.571], [-9.686, 0.006, -5.466], [-6.464, 0.013, -5.599], [-8.073, 2.818, -5.57], [-3.257, -0.023, -5.507], [-4.885, 2.822, -5.558], [-0.007, -0.012, -5.462], [-1.632, 2.796, -5.525], [-0.011, 1.881, -4.921], [-8.066, -0.936, -4.908], [-9.696, 1.891, -4.907], [-4.871, -0.94, -4.904], [-6.476, 1.87, -4.915], [-1.633, 4.646, -4.904], [-3.252, 1.868, -4.935], [0.0, 1.87, -2.929], [-8.097, -0.935, -2.929], [-9.716, 1.87, -2.929], [-4.858, -0.935, -2.929], [-6.478, 1.87, -2.929], [-1.619, 4.675, -2.929], [-3.239, 1.87, -2.929], [-9.716, 0.0, -2.296], [-6.478, 0.0, -2.296], [-8.097, 2.805, -2.296], [-3.239, 0.0, -2.296], [-4.858, 2.805, -2.296], [0.0, 0.0, -2.296], [-1.619, 2.805, -2.296], [-9.716, 0.0, -0.316], [-6.478, 0.0, -0.316], [-8.097, 2.805, -0.316], [-3.239, 0.0, -0.316], [-4.858, 2.805, -0.316], [0.0, 0.0, -0.316], [-1.619, 2.805, -0.316], [0.0, 1.87, 0.316], [-8.097, -0.935, 0.316], [-9.716, 1.87, 0.316], [-4.858, -0.935, 0.316], [-6.478, 1.87, 0.316], [-1.619, 4.675, 0.316], [-3.239, 1.87, 0.316], [0.0, 1.87, 2.296], [-8.097, -0.935, 2.296], [-9.716, 1.87, 2.296], [-4.858, -0.935, 2.296], [-6.478, 1.87, 2.296], [-1.619, 4.675, 2.296], [-3.239, 1.87, 2.296], [-9.716, 0.0, 2.929], [-6.478, 0.0, 2.929], [-8.097, 2.805, 2.929], [-3.239, 0.0, 2.929], [-4.858, 2.805, 2.929], [0.0, 0.0, 2.929], [-1.619, 2.805, 2.929], [-9.721, -0.014, 4.912], [-6.454, 0.013, 4.919], [-8.081, 2.799, 4.912], [-3.249, 0.022, 4.921], [-4.844, 2.815, 4.927], [-0.023, -0.008, 4.915], [-1.651, 2.804, 4.921], [-0.028, 1.871, 5.492], [-8.074, -0.932, 5.482], [-9.719, 1.872, 5.469], [-4.844, -0.934, 5.552], [-6.454, 1.879, 5.542], [-1.654, 4.67, 5.527], [-3.253, 1.867, 5.594], [-8.05, -0.92, 7.466], [-9.723, 1.875, 7.454], [-1.683, 4.66, 7.521], [-0.039, 1.876, 7.484], [-6.447, 1.901, 7.542], [-4.833, -0.938, 7.548], [-3.26, 1.855, 7.612], [-9.71, -0.018, 7.978], [-6.446, 0.017, 8.109], [-4.856, 2.839, 8.224], [-0.035, 5.591, 8.014], [-8.112, 2.819, 8.046], [-3.251, -0.014, 8.249], [-1.629, 2.812, 8.159], [-9.683, -0.076, 9.946], [-0.059, 5.543, 9.974], [-6.421, 0.059, 10.094], [-8.168, 2.824, 10.038], [-4.855, 2.883, 10.279], [-1.614, 2.8, 10.19], [-3.264, -0.003, 10.28], [-3.245, 1.883, 10.764], [-4.911, -0.853, 11.077], [-9.76, 1.795, 10.586], [-11.286, -1.008, 10.622], [-6.534, 1.924, 10.68], [-8.074, -0.914, 10.658], [-1.594, 4.688, 10.917], [-10.512, 0.969, 12.778], [-10.544, -1.867, 12.792], [-7.229, -0.574, 12.942], [-7.201, 2.256, 12.988], [-0.972, 5.122, 13.6], [-0.953, 2.337, 13.594], [-3.03, 0.91, 13.681], [-3.038, 3.723, 13.707], [-5.072, -0.53, 14.055], [-5.088, 2.284, 14.164], [-9.71, -0.481, 14.59], [-9.691, 2.322, 14.605], [-7.286, 0.87, 14.91], [-7.282, 3.696, 14.921], [-2.794, -0.493, 15.658], [-2.785, 2.303, 15.656], [-0.335, 3.719, 15.806], [-0.337, 0.921, 15.809], [-4.956, 3.704, 16.419], [-4.96, 0.887, 16.418], [-7.019, 2.284, 16.787], [-7.007, -0.516, 16.8], [-9.215, -1.896, 17.025], [-9.217, 0.907, 17.02], [-1.844, 3.711, 17.668], [-1.837, 0.904, 17.676], [-10.884, 2.309, 17.79], [-10.887, -0.496, 17.792], [-3.517, 2.304, 18.448], [-3.513, -0.5, 18.461], [-5.704, 3.704, 18.713], [-5.705, 0.899, 18.716], [-7.784, 2.302, 19.019], [-7.787, -0.502, 19.022], [-1.028, 5.109, 19.654], [-1.029, 2.307, 19.657], [-9.961, -1.905, 19.86], [-9.96, 0.904, 19.86], [-5.445, 2.304, 20.552], [-5.447, -0.502, 20.552], [-3.053, 3.707, 20.796], [-3.049, 0.905, 20.786], [-7.603, -1.905, 21.365], [-7.606, 0.904, 21.366], [-9.704, 2.305, 21.694], [-9.696, -0.501, 21.679], [-0.581, 0.902, 21.99], [-0.577, 3.712, 21.987], [-4.498, 3.71, 22.683], [-4.521, 0.9, 22.639], [-2.263, -0.499, 22.764], [-2.245, 2.307, 22.794], [-6.175, 2.303, 23.392], [-6.18, -0.5, 23.384], [-8.402, -1.894, 23.554], [-8.424, 0.892, 23.548], [-10.453, 2.314, 23.996], [-10.462, -0.504, 23.927]]}, "structure_relaxed_in_r2scan": {"lattice_angstrom": [[0.0, 5.61, 0.0], [-11.336, -2.805, 0.0], [0.143, 1.732, 40.328]], "species": ["Re", "Re", "Re", "Re", "Re", "Re", "Re", "Re", "Re", "Re", "P", "P", "Re", "Re", "P", "P", "P", "P", "P", "O", "Zn", "O", "O", "O", "O", "Zn", "Zn", "O", "Zn", "Zn", "O", "Zn", "Zn", "O", "O", "O", "O", "O", "O", "O", "Zn", "Zn", "Zn", "Zn", "Zn", "Zn", "Zn", "O", "O", "O", "O", "O", "O", "O", "Zn", "Zn", "Zn", "Zn", "Zn", "Zn", "Zn", "O", "O", "O", "O", "O", "O", "O", "Zn", "Zn", "Zn", "Zn", "Zn", "Zn", "Zn", "O", "O", "O", "O", "O", "O", "O", "Zn", "Zn", "Zn", "Zn", "Zn", "Zn", "Zn", "O", "O", "O", "O", "O", "O", "O", "Zn", "Zn", "Zn", "Zn", "Zn", "Zn", "Zn", "O", "O", "O", "O", "O", "O", "O", "Zn", "Zn", "Zn", "Zn", "Zn", "Zn", "Zn", "O", "O", "O", "O", "O", "O", "O", "Zn", "Zn", "Zn", "Zn", "Zn", "Zn", "Zn", "O", "O", "O", "O", "O", "O", "O", "Zn", "Zn", "Zn", "Zn", "Zn", "Zn", "Zn", "P", "P", "P", "P", "Re", "Re", "P", "P", "Re", "Re", "Re", "Re", "Re", "Re", "Re", "Re", "Re", "Re", "Re", "Re", "P", "P", "Re", "Re", "P", "P", "P", "P", "Re", "Re", "P", "P", "Re", "Re", "Re", "Re", "Re", "Re", "Re", "Re", "Re", "Re", "Re", "Re", "P", "P", "Re", "Re", "P", "P", "P", "P", "Re", "Re", "P", "P", "Re", "Re"], "cartesian_positions_angstrom": [[-3.806, 0.506, -15.68], [-3.804, 3.331, -15.71], [-1.362, 1.927, -15.511], [-1.375, 4.724, -15.48], [-8.197, 0.508, -14.945], [-8.23, 3.328, -14.88], [-5.867, 1.935, -14.494], [-5.864, -0.888, -14.47], [-10.346, -0.885, -14.104], [-10.351, 1.904, -14.066], [-1.125, 0.545, -13.602], [-1.341, 3.315, -13.529], [-3.263, 1.918, -13.515], [-3.269, -0.841, -13.385], [-7.984, 1.875, -13.004], [-7.906, -0.84, -12.989], [-4.951, 3.305, -12.687], [-5.054, 0.589, -12.693], [-10.785, 0.436, -12.273], [-3.007, -0.44, -11.131], [-2.699, 1.516, -11.051], [-5.409, 3.356, -11.176], [-5.628, 0.539, -11.203], [-0.043, -0.015, -10.56], [-10.098, 0.137, -10.772], [-1.515, 4.529, -10.024], [-8.363, -0.979, -10.402], [-8.204, 2.756, -10.463], [-4.549, -0.826, -10.048], [-6.503, 2.007, -10.165], [-1.665, 2.655, -10.078], [-9.815, 1.974, -9.9], [-11.42, -1.134, -9.763], [-4.897, -0.95, -8.208], [-6.472, 1.898, -8.235], [-1.657, 4.675, -8.026], [-8.114, -0.819, -8.409], [-9.726, 1.877, -7.968], [-11.277, -0.96, -7.858], [-3.344, 1.79, -8.04], [-1.732, 2.739, -7.589], [-8.081, 2.906, -7.624], [-9.654, 0.006, -7.419], [-4.853, 2.784, -7.506], [-3.263, -0.003, -7.439], [-0.056, 5.552, -7.354], [-6.506, 0.036, -7.592], [-9.682, 0.007, -5.464], [-6.496, 0.013, -5.616], [-8.079, 2.84, -5.62], [-3.274, -0.017, -5.467], [-4.899, 2.82, -5.522], [-0.006, -0.011, -5.406], [-1.643, 2.796, -5.537], [-0.022, 1.897, -4.917], [-8.073, -0.941, -4.894], [-9.68, 1.896, -4.908], [-4.898, -0.931, -4.902], [-6.501, 1.871, -4.922], [-1.648, 4.642, -4.897], [-3.257, 1.877, -4.923], [0.0, 1.87, -2.929], [-8.097, -0.935, -2.929], [-9.716, 1.87, -2.929], [-4.858, -0.935, -2.929], [-6.478, 1.87, -2.929], [-1.619, 4.675, -2.929], [-3.239, 1.87, -2.929], [-9.716, 0.0, -2.296], [-6.478, 0.0, -2.296], [-8.097, 2.805, -2.296], [-3.239, 0.0, -2.296], [-4.858, 2.805, -2.296], [0.0, 0.0, -2.296], [-1.619, 2.805, -2.296], [-9.716, 0.0, -0.316], [-6.478, 0.0, -0.316], [-8.097, 2.805, -0.316], [-3.239, 0.0, -0.316], [-4.858, 2.805, -0.316], [0.0, 0.0, -0.316], [-1.619, 2.805, -0.316], [0.0, 1.87, 0.316], [-8.097, -0.935, 0.316], [-9.716, 1.87, 0.316], [-4.858, -0.935, 0.316], [-6.478, 1.87, 0.316], [-1.619, 4.675, 0.316], [-3.239, 1.87, 0.316], [0.0, 1.87, 2.296], [-8.097, -0.935, 2.296], [-9.716, 1.87, 2.296], [-4.858, -0.935, 2.296], [-6.478, 1.87, 2.296], [-1.619, 4.675, 2.296], [-3.239, 1.87, 2.296], [-9.716, 0.0, 2.929], [-6.478, 0.0, 2.929], [-8.097, 2.805, 2.929], [-3.239, 0.0, 2.929], [-4.858, 2.805, 2.929], [0.0, 0.0, 2.929], [-1.619, 2.805, 2.929], [-9.717, -0.003, 4.905], [-6.453, 0.027, 4.909], [-8.077, 2.81, 4.903], [-3.257, 0.036, 4.915], [-4.847, 2.827, 4.922], [-0.024, 0.002, 4.907], [-1.658, 2.812, 4.914], [-0.029, 1.887, 5.49], [-8.067, -0.92, 5.49], [-9.714, 1.887, 5.47], [-4.849, -0.923, 5.567], [-6.453, 1.889, 5.556], [-1.661, 4.683, 5.522], [-3.26, 1.879, 5.612], [-8.038, -0.902, 7.46], [-9.719, 1.904, 7.441], [-1.693, 4.688, 7.499], [-0.039, 1.908, 7.468], [-6.451, 1.914, 7.544], [-4.844, -0.919, 7.551], [-3.273, 1.88, 7.621], [-9.697, 0.006, 7.97], [-6.447, 0.039, 8.165], [-4.877, 2.866, 8.262], [-0.039, 5.616, 8.005], [-8.108, 2.841, 8.076], [-3.26, -0.002, 8.271], [-1.63, 2.843, 8.162], [-9.659, -0.036, 9.921], [-0.064, 5.589, 9.946], [-6.419, 0.09, 10.134], [-8.158, 2.85, 10.051], [-4.879, 2.913, 10.299], [-1.613, 2.841, 10.17], [-3.272, 0.015, 10.279], [-3.246, 1.916, 10.691], [-4.907, -0.817, 11.164], [-9.776, 1.837, 10.583], [-11.276, -0.958, 10.597], [-6.538, 1.944, 10.78], [-8.084, -0.888, 10.701], [-1.578, 4.735, 10.933], [-10.547, 0.89, 12.727], [-10.532, -1.931, 12.741], [-7.277, -0.607, 12.99], [-7.474, 2.213, 13.042], [-0.961, 5.061, 13.596], [-0.935, 2.259, 13.61], [-3.01, 0.85, 13.664], [-3.008, 3.661, 13.677], [-5.049, -0.578, 14.059], [-5.068, 2.234, 14.142], [-9.685, -0.551, 14.592], [-9.618, 2.253, 14.571], [-7.282, 0.819, 14.938], [-7.28, 3.64, 14.944], [-2.788, -0.557, 15.619], [-2.791, 2.243, 15.61], [-0.36, 3.652, 15.806], [-0.359, 0.85, 15.809], [-4.956, 3.64, 16.423], [-4.956, 0.839, 16.428], [-6.971, 2.232, 16.817], [-6.95, -0.571, 16.821], [-9.205, -1.956, 16.99], [-9.207, 0.848, 16.983], [-1.812, 3.648, 17.673], [-1.813, 0.844, 17.671], [-10.869, 2.252, 17.771], [-10.87, -0.553, 17.782], [-3.486, 2.245, 18.435], [-3.485, -0.56, 18.444], [-5.694, 3.645, 18.704], [-5.7, 0.846, 18.706], [-7.774, 2.245, 19.0], [-7.772, -0.56, 19.003], [-1.0, 5.053, 19.631], [-1.001, 2.248, 19.656], [-9.928, -1.965, 19.844], [-9.925, 0.854, 19.841], [-5.434, 2.247, 20.55], [-5.437, -0.558, 20.545], [-3.032, 3.647, 20.777], [-3.031, 0.845, 20.765], [-7.577, -1.962, 21.37], [-7.582, 0.85, 21.373], [-9.664, 2.25, 21.689], [-9.644, -0.556, 21.653], [-0.557, 0.848, 21.976], [-0.551, 3.648, 21.97], [-4.476, 3.656, 22.653], [-4.484, 0.845, 22.634], [-2.223, -0.557, 22.727], [-2.212, 2.251, 22.777], [-6.135, 2.249, 23.401], [-6.151, -0.554, 23.406], [-8.386, -1.943, 23.547], [-8.41, 0.829, 23.543], [-10.412, 2.252, 23.994], [-10.415, -0.564, 23.873]]}}], "notes_on_the_results": {"notes": ["at electron barriers under 0.37 eV the Fermi level is inside r²SCAN's own conduction band, whose electrons may hold the barrier up", "the search could add or remove atoms at the chemical potentials given, as if from a reservoir, and the interface energy includes what that gained; had the two crystals been their only source, with pure elements left over, the same cells would give 2.06 J/m², or less if those elements reacted in turn"]}, "run_times": ["structure search with the learned potential PET-MAD, 3 runs (178 to 207 atoms): 525 to 1,168 s each on 16 vCPUs (AMD EPYC, Intel Xeon).", "r²SCAN relaxation in our DFT code, 2 runs (203 to 207 atoms): 630 to 991 s each on 16 vCPUs (AMD EPYC).", "r²SCAN single point in our DFT code (207 atoms): 1,319 s on 16 vCPUs (Intel Xeon).", "r²SCAN single point in our DFT code (203 atoms): 341 s on 16 vCPUs (Intel Xeon)."]}